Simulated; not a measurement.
{"formula": "Ti3.667V1.333Te4", "space_group": "I4/m", "property": "random alloy", "of": {"alloy": "(Ti1-xVx)5Te4", "x": 0.267}, "method": {"name": "r²SCAN on a special quasirandom cell of 54 atoms, at 0 K and without the entropy of mixing; the gap is HSE06's without spin–orbit coupling, from that cell's highest filled level to its lowest empty one", "program": "The DFT code, and icet 4.0 for the arrangement", "known_error": "In our tests on 44 magnetic insulators of 3d metals, HSE06 missed the measured gap, mostly an edge of absorption, by 0.7 eV on average, and was usually too wide."}, "notes": ["The gap is that of one small arrangement, whose outermost levels may lie on a few atoms, so it can differ in a larger cell.", "Without a U, r²SCAN's gap in a compound with moments on an open d shell can be several times too narrow, or missing.", "HSE06 can hold up the moments of an open d shell, and open a false gap in a compound that is really a metal, or make a real gap far too wide.", "r²SCAN can choose the wrong magnetic order for an end member, or give one to a crystal that really has none.", "Spin–orbit coupling is left out, which may narrow the gap.", "The distances are means over each shared site's 9 or 12 nearest atoms.", "V is spread evenly over 2 kinds of site, though real atoms may prefer one.", "The formation energy is relative to ω-Ti (lower in r²SCAN than its usual form), bcc V and trigonal Te."], "caution": "Some of these results are doubtful; see the notes after them.", "values": {"band_gap_eV": 0.77, "mixing_energy_meV_per_atom": 4.8, "interaction_parameter_eV_per_shared_site": 0.044, "formation_energy_eV_per_atom": -0.721, "net_spin_moment_μB_per_atom": null, "mean_sizes_of_spin_moments_in_atomic_spheres_μB": {"Ti": 1.0, "V": 1.8}, "density_g_per_cm3": 6.01, "volume_Å3_per_atom": 23.14, "volume_above_vegards_law_percent": 1.2, "mean_nearest_neighbour_distances_Å": {"Ti–Ti": 2.9, "Ti–V": 2.9, "Ti–Te": 2.87, "V–V": 2.87, "V–Te": 2.83}}, "structure": {"cell": {"a": 10.239, "c": 3.973}, "sites": [[{"Ti": 0.733, "V": 0.267}, "2a", 0, 0, 0], [{"Ti": 0.733, "V": 0.267}, "8h", 0.3238, 0.3998, 0], ["Te", "8h", 0.0715, 0.2715, 0]], "relaxed_in": "r²SCAN", "starting_structure": "one between the relaxed Ti5Te4 and V5Te4, both begun in the structure of Ti5Te4, which is a measured one from the Crystallography Open Database"}, "ground_state": {"method": "r²SCAN", "program": "dft", "energy_above_hull_meV_per_atom": 7}, "notes_on_the_results": {"notes": ["Those differ slightly, which adds to the error of any difference between the runs, and can by itself fail a check.", "The cell's spins were started in the antiferromagnetic order that was found for Ti5Te4. No other start was tried, so a lower state may exist, and a real alloy's spins may be disordered. The mixing energy is taken from each end member's own lowest state, which for V5Te4 is antiferromagnetic.", "Ti5Te4 has no spin on some or all of the sites of V, whose spins were started in both directions, which needn't be their own order.", "Of its spins, 1 of the 22 on Ti ended reversed.", "The cell's net moment of 0.04 μB per atom doesn't count as a value, since it depends on how this one arrangement shares the atoms between the two directions of spin.", "The structure is the supercell's average, in Ti5Te4's symmetry, and the atoms lie up to 0.27 Å from its sites. A learned potential took the relaxation's first steps, and DFT finished it."]}, "run_times": {"this_property": ["r²SCAN single point, 13 runs (9 atoms): from 6 s (192 k-points, light settings) to 36 s (160 k-points, spin-polarised, light settings) on 4 vCPUs (AMD EPYC), summing to 3.6 min.", "r²SCAN single point, 12 runs: from 7 s (9 atoms, 648 k-points) to 93 s (18 atoms, 324 k-points, spin-polarised) on 16 vCPUs (AMD EPYC), summing to 5.0 min.", "r²SCAN relaxation, 4 runs: from 7 s (9 atoms, 192 k-points, 5 steps) to 71 s (18 atoms, 96 k-points, spin-polarised, 8 steps) on 16 vCPUs (AMD EPYC), summing to 2.0 min.", "r²SCAN single point (18 atoms, 80 k-points, spin-polarised, light settings): 36 s on 16 vCPUs (AMD EPYC).", "r²SCAN single point, 5 runs (9 atoms, spin-polarised): from 27 s (48 k-points) to 45 s (192 k-points, light settings) on 4 vCPUs (AMD EPYC), summing to 3.0 min.", "r²SCAN single point with band energies (18 atoms, 324 k-points, bands at 292 k-points, spin-polarised): 1.9 min on 16 vCPUs (AMD EPYC).", "r²SCAN single point with density of states (18 atoms, 48 k-points, 384-point k-mesh for the density of states, spin-polarised): 43 s on 16 vCPUs (AMD EPYC).", "r²SCAN+SOC single point with density of states (18 atoms, 48 k-points, 384-point k-mesh for the density of states): 13 min on 16 vCPUs (AMD EPYC).", "The learned potential PET-OMat, first guess at the structure, which DFT may not use (9 atoms): 9 s on 4 vCPUs (AMD EPYC).", "r²SCAN single point, 12 runs (9 atoms): from 8 s (180 k-points, light settings) to 21 s (160 k-points, spin-polarised, light settings) on 4 vCPUs (AMD EPYC), summing to 2.7 min.", "r²SCAN single point, 39 runs (spin-polarised): from 5 s (18 atoms, 90 k-points, light settings) to 7.9 min (54 atoms, 80 k-points) on 16 vCPUs (AMD EPYC), summing to 19 min.", "r²SCAN relaxation, 20 runs: from 8 s (9 atoms, 192 k-points, 3 steps) to 8.3 min (54 atoms, 36 k-points, spin-polarised, 6 steps) on 16 vCPUs (AMD EPYC), summing to 18 min.", "r²SCAN single point with band energies, 6 runs (spin-polarised): from 38 s (18 atoms, 240 k-points, bands at 20 k-points) to 16 min (54 atoms, 80 k-points, bands at 108 k-points) on 16 vCPUs (AMD EPYC), summing to 39 min.", "The learned potential PET-OMat, relaxations of the shaken end members, with the choice of their supercell (54 atoms): 25 s on 4 vCPUs (AMD EPYC).", "icet and the learned potential PET-OMat, search for a special quasirandom structure, and its relaxation to start DFT from (54 atoms): 38 s on 4 vCPUs (AMD EPYC).", "r²SCAN relaxation, unconverged (54 atoms, 36 k-points, spin-polarised, 6 steps): 15 min on 16 vCPUs (AMD EPYC).", "HSE06 single point with band energies, 2 runs (54 atoms, 6 k-points, bands at 3 k-points, spin-polarised): 8.9 to 9.2 min each on 32 vCPUs (AMD EPYC).", "PBEsol+U single point, 2 runs (54 atoms, 4 k-points, spin-polarised): 30 to 68 s each on 16 vCPUs (AMD EPYC).", "PBEsol+U search for the lowest filling of the orbitals (54 atoms, 4 k-points, spin-polarised, light settings): 16 min on 16 vCPUs (AMD EPYC).", "Together these used 46 vCPU-hours.", "Of these, the runs added for a random alloy's supercell (methods run: r²SCAN, a learned potential, HSE06, PBEsol+U) used 42 vCPU-hours.", "A calculation may also rest on runs that weren't added for it.", "Its runs, timed or not, include those on its pure end members."]}}